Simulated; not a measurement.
{"formula": "VCl2", "space_group": "P-3m1", "property": "refractive index and optical absorption", "method": {"name": "r²SCAN+U+rVV10 by independent particles, moved to HSE06's gap, without excitons, local fields, phonons or spin–orbit coupling", "program": "dft", "known_error": "We have no test on magnets, and in our tests on 54 other crystals with direct gaps over 1.2 eV, it missed the refractive index measured below the gap by 3% on average."}, "notes": ["In a magnet one shift for all transitions is crude, and those within an ion's own shell, which colour many such crystals, are missing. Its magnetic order, with its orbitals, has less symmetry than the given structure, and so adds to any difference between polarisations. Domains, or warmth, would average that part out. Local fields would lower the index and the absorption most for light polarised perpendicular to its layers. In our tests on four layered semiconductors, that index less the one within the layers was 0.2 to 0.6 too high, so a large birefringence may be half the real one, and a small one many times too small or of the wrong sign.", "The onsets share the error of HSE06's gap. In our tests on 44 magnetic insulators of 3d metals, HSE06 missed the measured gap, mostly an edge of absorption, by 0.7 eV on average, and was usually too wide.", "The remaining notes are on the crystal's structure and ground state.", "In our tests on five chlorides and bromides, the gap in r²SCAN with a U was up to 1.5 eV too narrow.", "r²SCAN+U+rVV10 can choose the wrong magnetic order, or give one to a crystal that really has none."], "caution": "Some of these results are doubtful; see the notes after them.", "values": {"refractive_index_at_long_wavelengths": 1.87, "electronic_permittivity": 3.51, "refractive_index_at_589_nm": 1.91, "refractive_index_at_589_nm_by_polarisation": {"across c": 1.93, "along c": 1.85}, "birefringence_at_long_wavelengths": 0.077, "birefringence_at_589_nm": 0.086, "abbe_number": 37, "onset_of_direct_absorption_at_1_per_μm_eV": 4.39, "onset_above_band_gap_eV": 0.06, "onset_of_direct_absorption_at_10_per_μm_eV": 5.45, "direct_absorption_at_589_nm_per_μm": 0, "efficiency_of_an_ideal_solar_cell_0.5_μm_thick_by_direct_absorption_percent": 0.0}, "structure": {"cell": {"a": 3.585, "c": 5.802}, "sites": [["V", "1a", 0, 0, 0], ["Cl", "2d", "1/3", "2/3", 0.2395]], "relaxed_in": "r²SCAN+U+rVV10 (U = 1 eV on V)", "starting_structure": "a calculated one from the Materials Project"}, "ground_state": {"method": "r²SCAN+U+rVV10", "program": "dft", "energy_above_hull_meV_per_atom": 0, "magnetic_order": "antiferromagnetic"}, "notes_on_the_results": {"notes": ["Every transition is moved up by 1.09 eV, which makes the least direct gap 4.33 eV, as in HSE06. That is also its band gap.", "The transition across r²SCAN+U+rVV10's least direct gap is weak: its Kane energy 2|p|²/m is 0.02 eV, as a mean over polarisations (0.01 across c and 0.02 along c). No transition at that point up to 3.0 eV higher has a mean Kane energy of 1 eV.", "The polarisations' onsets lie close together: their spread, from where one reaches 1 per μm to where all do, is 0.06 eV.", "Up to 11 eV, the mean ε₂, smoothed, has peaks of 0.51 at 4.9 eV, 1.5 at 5.6 eV and 6.1 at 8.5 eV.", "The order of its spins splits polarisations that the given structure makes alike, so the spread of the onsets is unsure, and the birefringence may owe something to that order.", "The remaining notes are on the crystal's structure and ground state.", "A non-collinear magnetic order, of which none was calculated, is likely to be lower.", "In its magnetic order, a distortion strains the crystal by up to 0.7% and shifts atoms by up to 0.03 Å, which is averaged out in the structure that is given."]}, "run_times": {"this_property": ["HSE06 single point with band energies (12 atoms, 3×3×3 k-mesh, bands at 11 k-points, spin-polarised): 42 s on 16 vCPUs (AMD EPYC).", "r²SCAN+U+rVV10 single point with independent-particle optics, 2 runs (12 atoms, 288 k-points, spin-polarised): 36 s (1 k-point for the optics, 43 empty bands) and 9.7 min (70 empty bands) on 16 vCPUs (AMD EPYC).", "Together these used 2.9 vCPU-hours."]}}